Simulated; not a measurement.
{"formula": "BaAl(BO3)F2", "space_group": "P6_3/m", "property": "phonon spectrum", "method": {"name": "harmonic phonons by finite displacements in r²SCAN", "program": "The DFT code for the forces and phonopy 4.13 for the interpolation, with our own scripts for the force constants and sums", "known_error": "In our tests of r²SCAN on insulators without moments, the highest optical frequency at Γ, without any longitudinal shift, was typically 1.3% from the measured one (91 crystals) and the entropy at 298 K 1.2% (62), with nine in ten within about 6 and 4%, but one soft polar mode was 30% too low."}, "notes": ["The force constants are from frozen waves at 4 distinct wavevectors, on a superlattice that is at least 9 Å across.", "The LO–TO splitting is from Born charges and ε∞ found by perturbation theory with r²SCAN.", "The optical frequencies at Γ are without the shift of the longitudinal modes.", "On a superlattice under 10 Å across the displacements may be off by 5% or more, since it has few of the long waves on which they rest.", "The sums over the modes are given whether or not the crystal survives to each temperature, and leave out anharmonicity and thermal expansion.", "An instability between the calculated wavevectors could be missed, as could a weak one to a uniform strain.", "The Debye temperature is that of a Debye spectrum with the same mean frequency, and can lie far from the usual one, which rests on the sound waves.", "The dispersion's lines are in the reciprocal axes of the conventional cell, and run from Γ up to the wave that doubles the primitive cell. A point with * is interpolated, which is least sure for the lowest branches, and can make a real mode imaginary. At ζ = 0 the longitudinal modes have their shift for that direction. On a superlattice under 10 Å across, a low mode with * can be off by half or more, as one was in our test of HfVGe.", "The remaining notes are on the crystal's structure and ground state.", "The gap in r²SCAN is typically 20 to 30% too narrow, by our tests."], "structure": {"cell": {"a": 4.887, "c": 9.372}, "sites": [["Ba", "2b", 0, 0, 0], ["Al", "2c", "1/3", "2/3", 0.25], ["B", "2d", "2/3", "1/3", 0.25], ["O", "6h", 0.3829, 0.0555, 0.25], ["F", "4f", "1/3", "2/3", 0.0538]], "relaxed_in": "r²SCAN", "starting_structure": "a calculated one from the Materials Project"}, "values": {"has_imaginary_modes": false, "highest_frequency_cm-1": 1383, "optical_frequencies_at_gamma_cm-1": [78, 78, 121, 121, 122, 122, 127, 130, 130, 133, 149, 156, 156, 248, 248, 272, 272, 344, 344, 362, 365, 365, 371, 375, 386, 471, 485, 502, 515, 515, 517, 517, 547, 703, 745, 746, 746, 747, 747, 987, 988, 1288, 1288, 1290, 1290], "highest_longitudinal_frequency_at_gamma_cm-1": 1383, "frequencies_at_zone_boundary_cm-1": {"A": [52, 52, 52, 52, 79, 79, 119, 119, 119, 119, 146, 146, 146, 146, 177, 177, 259, 259, 259, 259, 355, 355, 355, 355, 366, 366, 386, 386, 475, 475, 516, 516, 516, 516, 570, 570, 743, 743, 747, 747, 747, 747, 987, 987, 1289, 1289, 1289, 1289], "M": [77, 78, 83, 86, 90, 118, 121, 124, 131, 136, 138, 140, 147, 148, 161, 168, 282, 293, 322, 328, 338, 338, 349, 361, 362, 371, 400, 413, 415, 420, 463, 464, 514, 521, 556, 560, 708, 714, 731, 735, 758, 761, 1014, 1014, 1307, 1313, 1349, 1370], "L": [81, 81, 88, 88, 96, 96, 121, 121, 136, 136, 136, 136, 154, 154, 163, 163, 286, 286, 329, 329, 334, 334, 352, 352, 367, 367, 406, 406, 414, 414, 463, 463, 525, 525, 560, 560, 708, 708, 734, 734, 759, 759, 1014, 1014, 1311, 1311, 1358, 1358]}, "dispersion_cm-1": {"(ζ, 0, 0)": {"ζ = 0": [0, 0, 0, 78, 78, 121, 122, 122, 127, 130, 130, 133, 149, 156, 156, 167, 248, 263, 272, 272, 344, 344, 362, 365, 365, 371, 375, 386, 471, 485, 502, 515, 517, 517, 547, 568, 703, 745, 746, 747, 747, 773, 987, 988, 1288, 1290, 1290, 1383], "ζ = 1/4*": [56, 59, 76, 81, 95, 109, 123, 124, 126, 137, 143, 144, 150, 152, 162, 175, 266, 277, 285, 295, 335, 339, 343, 353, 363, 368, 393, 400, 440, 455, 493, 493, 506, 536, 547, 564, 705, 728, 738, 742, 756, 767, 998, 1003, 1299, 1300, 1324, 1378], "ζ = 1/2": [77, 78, 83, 86, 90, 118, 121, 124, 131, 136, 138, 140, 147, 148, 161, 168, 282, 293, 322, 328, 338, 338, 349, 361, 362, 371, 400, 413, 415, 420, 463, 464, 514, 521, 556, 560, 708, 714, 731, 735, 758, 761, 1014, 1014, 1307, 1313, 1349, 1370]}, "(ζ, ζ, 0)": {"ζ = 0": [0, 0, 0, 78, 78, 121, 122, 122, 127, 130, 130, 133, 149, 156, 156, 167, 248, 263, 272, 272, 344, 344, 362, 365, 365, 371, 375, 386, 471, 485, 502, 515, 517, 517, 547, 568, 703, 745, 746, 747, 747, 773, 987, 988, 1288, 1290, 1290, 1383], "ζ = 1/3*": [84, 84, 87, 89, 95, 95, 116, 116, 136, 139, 144, 144, 147, 151, 151, 176, 307, 307, 326, 326, 329, 331, 331, 349, 355, 390, 404, 404, 412, 412, 453, 458, 516, 516, 582, 582, 703, 703, 710, 710, 769, 777, 1018, 1018, 1324, 1340, 1340, 1344], "ζ = 1/2": [77, 78, 83, 86, 90, 118, 121, 124, 131, 136, 138, 140, 147, 148, 161, 168, 282, 293, 322, 328, 338, 338, 349, 361, 362, 371, 400, 413, 415, 420, 463, 464, 514, 521, 556, 560, 708, 714, 731, 735, 758, 761, 1014, 1014, 1307, 1313, 1349, 1370]}, "(0, 0, ζ)": {"ζ = 0": [0, 0, 0, 78, 78, 121, 121, 122, 122, 130, 130, 133, 149, 156, 156, 189, 248, 248, 272, 272, 344, 344, 362, 365, 365, 371, 385, 386, 471, 485, 515, 515, 517, 517, 547, 588, 741, 745, 746, 746, 747, 747, 987, 988, 1288, 1288, 1290, 1290], "ζ = 1/4*": [27, 27, 41, 71, 71, 112, 119, 119, 120, 120, 136, 136, 153, 153, 163, 186, 251, 251, 268, 268, 348, 348, 362, 362, 363, 370, 385, 386, 472, 481, 515, 515, 517, 517, 555, 583, 741, 744, 746, 746, 747, 747, 987, 988, 1288, 1288, 1290, 1290], "ζ = 1/2": [52, 52, 52, 52, 79, 79, 119, 119, 119, 119, 146, 146, 146, 146, 177, 177, 259, 259, 259, 259, 355, 355, 355, 355, 366, 366, 386, 386, 475, 475, 516, 516, 516, 516, 570, 570, 743, 743, 747, 747, 747, 747, 987, 987, 1289, 1289, 1289, 1289]}}, "density_of_states": {"bin_width_cm-1": 100, "percent_of_modes": [10, 23, 5, 17, 10, 9, 0, 12, 0, 1, 3, 0, 1, 7]}, "mean_frequency_cm-1": 453, "mean_frequency_by_element_cm-1": {"Ba": 95, "Al": 464, "B": 915, "O": 530, "F": 279}, "debye_temperature_of_the_mean_frequency_K": 869, "widest_gap_cm-1": 270, "branch_groups": [{"branches": 16, "range_cm-1": [0, 189], "kinetic_energy_percent": {"Ba": 37, "F": 31, "O": 22}}, {"branches": 20, "range_cm-1": [248, 588], "kinetic_energy_percent": {"O": 41, "F": 35, "Al": 19}}, {"branches": 6, "range_cm-1": [701, 777], "kinetic_energy_percent": {"O": 56, "B": 29, "Al": 14}}, {"branches": 2, "range_cm-1": [987, 1018], "kinetic_energy_percent": {"O": 95}}, {"branches": 4, "range_cm-1": [1288, 1383], "kinetic_energy_percent": {"B": 72, "O": 28}}], "zero_point_energy_meV_per_atom": 84.2, "vibrational_free_energy_meV_per_atom": {"50 K": 84, "100 K": 82, "200 K": 73, "298 K": 56, "600 K": -27, "1000 K": -189}, "vibrational_entropy_J_per_K_mol_atoms": {"50 K": 1.6, "100 K": 5.5, "200 K": 12.9, "298 K": 19.1, "600 K": 32.9, "1000 K": 44.6}, "isochoric_heat_capacity_J_per_K_mol_atoms": {"50 K": 3.5, "100 K": 7.8, "200 K": 13.7, "298 K": 17.2, "600 K": 21.9, "1000 K": 23.6}, "isochoric_specific_heat_at_298_K_J_per_g_K": 0.528, "mean_on_site_force_constant_N_per_m": {"Ba": 88, "Al": 410, "B": 650, "O": 372, "F": 109}, "rms_displacement_along_one_axis_at_298_K_Å": {"Ba": 0.088, "Al": 0.076, "B": 0.078, "O": 0.092, "F": 0.111}, "rms_displacement_along_one_axis_at_0_K_Å": {"Ba": 0.038, "Al": 0.045, "B": 0.052, "O": 0.057, "F": 0.065}, "rms_displacement_by_axis_at_298_K_Å": {"Ba": {"c": 0.086, "perpendicular to c": 0.09}, "Al": {"c": 0.084, "perpendicular to c": 0.071}, "B": {"c": 0.091, "perpendicular to c": 0.07}, "O": {"c": 0.117, "perpendicular to c": 0.076}, "F": {"c": 0.088, "perpendicular to c": 0.12}}}, "ground_state": {"method": "r²SCAN", "program": "dft", "energy_above_hull_meV_per_atom": 0, "magnetic_order": "none"}, "notes_on_the_results": {"notes": ["The zone's boundary is listed only where a wave doubles the cell. The softest mode there has 65% of its kinetic energy on Ba, 14% on O and 11% on F, and moves the atoms mostly perpendicular to c. Ba moves furthest."]}, "run_times": {"this_property": ["r²SCAN single point (16 atoms, 144 k-points): 19 s on 4 vCPUs (AMD EPYC).", "r²SCAN single point, 44 runs: from 10 s (16 atoms, 144 k-points) to 30 s (32 atoms, 72 k-points) on 16 vCPUs (AMD EPYC), summing to 14 min.", "r²SCAN DFPT permittivity and Born charges with their ground state (16 atoms, 75 k-points, further k-points of its own for the field's response): 10 s on 16 vCPUs (AMD EPYC).", "phonopy, phonon spectrum and thermal properties from given force constants (16 atoms): 11 s on 4 vCPUs (Intel Xeon).", "phonopy, phonon density of states from given force constants (16 atoms): 5 s on 4 vCPUs (Intel Xeon).", "phonopy, phonon dispersion from given force constants (16 atoms): 2 s on 4 vCPUs (Intel Xeon).", "Together these used 3.9 vCPU-hours."]}}